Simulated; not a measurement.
{"formula": "Rb2NbCl6", "space_group": "Fm-3m", "property": "Bader charges", "method": {"name": "r²SCAN+rVV10, with Bader's analysis of the density", "program": "our DFT code", "known_error": "In our tests on over 100 crystals, our DFT code's and VASP's mean charges of an element differed by 0.01 e in the median, and by about 0.3 e at most, in perchlorates, where our DFT code's match a calculation with all the electrons."}, "notes": ["A Bader charge is not an oxidation state: in a salt it's usually smaller, and in an alloy it also counts how the atoms share the space.", "Our own script averages the atoms' charges, and gives any maximum of the density on a bond between two like atoms of a non-metal or metalloid to those atoms.", "The remaining notes are on the crystal's structure and ground state.", "Without a U, the gap in r²SCAN+rVV10 of a compound with moments on an open d shell can be several times too narrow.", "r²SCAN+rVV10 can choose the wrong magnetic order, or give one to a crystal that really has none."], "caution": "The crystal's structure or ground state is in some doubt; see the notes after the results.", "values": {"mean_charges_e": {"Rb": 0.88, "Nb": 2.2, "Cl": -0.66}, "mean_basin_volumes_Å3": {"Rb": 27.0, "Nb": 11.9, "Cl": 30.0}}, "structure": {"cell": {"a": 9.951}, "sites": [["Rb", "8c", 0.25, 0.25, 0.25], ["Nb", "4a", 0, 0, 0], ["Cl", "24e", 0.2431, 0, 0]], "relaxed_in": "r²SCAN+rVV10", "starting_structure": "a calculated one from the Materials Project"}, "ground_state": {"method": "r²SCAN+rVV10", "program": "our DFT code", "energy_above_hull_meV_per_atom": 0, "magnetic_order": "ferromagnetic"}, "notes_on_the_results": {"notes": ["The remaining notes are on the crystal's structure and ground state.", "A distortion to a lower symmetry strains the crystal by up to 1.0% and shifts atoms by up to 0.01 Å, which is averaged out in the structure that is given."]}, "run_times": {"this_property": ["Our DFT code, r²SCAN+rVV10 single point with Bader charges (9 atoms, 196 k-points, spin-polarised): 54 s on 4 vCPUs (AMD EPYC)."]}}